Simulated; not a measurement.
{"formula": "PdCrTe6", "space_group": "P-1", "property": "electric field gradients and quadrupole couplings", "method": {"name": "r²SCAN+rVV10", "program": "our DFT code", "known_error": "In our tests on 74 crystals, none a known magnet or with a U, 83 quadrupole couplings lay typically 10% from the measured ones, but small ones can be far off, and in four salts with nearly degenerate d orbitals Fe's Mössbauer splittings were mostly 1.6 to 3 times too large."}, "notes": ["The gradients are for atoms at rest. Vzz is the tensor's principal value of largest size. A coupling is the size of eQVzz/h, for the isotope's tabulated quadrupole moment Q (Stone, IAEA, INDC(NDS)-0833, 2021). A site's number counts its element's sites in the structure's order.", "Spin–orbit coupling is left out, which can move the gradients at and beside Te. In our tests it moved some heavy elements' by next to nothing, and Bi's in Bi₂Se₃ by over half.", "The gradient at Pd is what is left of large parts that cancel. In our repeats of gradients over 0.3 × 10²¹ V/m² that passed our other checks, our DFT code's and VASP's sizes differed by over a quarter at 3 of 36 sites of Pd and 12 of 55 of Pt.", "The gradients are those of the magnetic state, whose order, uneven filling of the orbitals or slight distortion can give a site a gradient or an asymmetry that the structure's symmetry forbids. Where it makes a site's atoms differ, the largest is given. An NQR line leaves out the hyperfine field of that order, which would split it.", "The remaining notes are on the crystal's structure and ground state.", "r²SCAN+rVV10 can give a metal moments that are too large, or that the real one lacks, and can choose the wrong order."], "caution": "Some of these results are doubtful; see the notes after them.", "structure": {"cell": {"a": 6.665, "b": 6.517, "c": 6.647, "alpha": 86.51, "beta": 60.38, "gamma": 61.88}, "sites": [["Pd", "1a", 0, 0, 0], ["Cr", "1g", 0, 0.5, 0.5], ["Te", "2i", 0.1408, 0.308, 0.0736], ["Te", "2i", 0.1795, 0.7844, 0.289], ["Te", "2i", 0.5034, 0.2068, 0.4126]], "relaxed_in": "r²SCAN+rVV10", "starting_structure": "a calculated one from the Alexandria database"}, "values": {"sites": {"Pd": {"Vzz_1e21_V_per_m2": 2.03, "asymmetry": 0.07, "isotope": "105Pd", "quadrupole_coupling_size_MHz": 32.5, "highest_NQR_line_MHz": 9.73}, "Cr": {"Vzz_1e21_V_per_m2": -2.27, "asymmetry": 0.6, "Vzz_axis": "towards a neighbouring Te", "isotope": "53Cr", "quadrupole_coupling_size_MHz": 8.22, "highest_NQR_line_MHz": 4.35}, "Te1": {"Vzz_1e21_V_per_m2": 45.4, "asymmetry": 0.93}, "Te2": {"Vzz_1e21_V_per_m2": -35.3, "asymmetry": 0.79}, "Te3": {"Vzz_1e21_V_per_m2": 44.9, "asymmetry": 0.9}}}, "ground_state": {"method": "r²SCAN+rVV10", "program": "our DFT code", "energy_above_hull_meV_per_atom": 108, "magnetic_order": "antiferromagnetic"}, "notes_on_the_results": {"notes": ["By Löwdin's projections, Cr's d orbitals hold 5.02 electrons, and dxy + dx²−y² − (dxz + dyz)/2 − dz² is −0.05, with z along the axis of Vzz. These counts move charge from anions to cations, so they compare only between sites with like neighbours, and to about 0.03 electron. A positive imbalance makes Vzz more positive, but uneven p orbitals, which aren't counted, often outweigh it.", "At Pd, Te1, Te2 and Te3, a coarser mesh of k-points may change the gradient by up to a quarter, or by 0.04 × 10²¹ V/m² where it is small.", "Where the asymmetry is near 1, Vzz's sign and axis say little."]}, "run_times": {"this_property": ["Our DFT code, r²SCAN+rVV10 single point with electric field gradients, 2 runs (16 atoms, spin-polarised): 96 s (224 k-points) and 2.7 min (480 k-points) on 16 vCPUs (AMD EPYC).", "Our DFT code, r²SCAN+rVV10 single point (16 atoms, 224 k-points, spin-polarised): 2.0 min on 16 vCPUs (AMD EPYC).", "Together these used 1.7 vCPU-hours."]}}